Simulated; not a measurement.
{"formula": "TiN", "space_group": "P6_3/mmc", "property": "electric field gradients and quadrupole couplings", "method": {"name": "r²SCAN", "program": "dft", "known_error": "In our tests on 74 crystals, 83 quadrupole couplings of various elements lay typically 10% from the measured ones, and within 25% four times in five, though small ones can be far off."}, "notes": ["The gradients are for atoms at rest. Vzz is the tensor's principal value of largest size. A coupling is the size of eQVzz/h, for the isotope's tabulated quadrupole moment Q (Stone, IAEA, INDC(NDS)-0833, 2021)."], "caution": "Some of these results are doubtful; see the notes after them.", "values": {"sites": {"Ti": {"Vzz_1e21_V_per_m2": -2.23, "asymmetry": 0.0, "isotope": "49Ti", "quadrupole_coupling_size_MHz": 13.3, "highest_NQR_line_MHz": 2.86}, "N": {"Vzz_1e21_V_per_m2": 0.61, "asymmetry": 0.0, "Vzz_axis": "along c (towards a neighbouring Ti)", "isotope": "14N", "quadrupole_coupling_size_MHz": 0.303, "highest_NQR_line_MHz": 0.227}}}, "structure": {"cell": {"a": 3.492, "c": 4.212}, "sites": [["Ti", "2c", "1/3", "2/3", 0.25], ["N", "2d", "1/3", "2/3", 0.75]], "relaxed_in": "r²SCAN", "starting_structure": "a calculated one from the Alexandria database"}, "ground_state": {"method": "r²SCAN", "program": "dft", "energy_above_hull_meV_per_atom": 110, "magnetic_order": "none"}, "notes_on_the_results": {"notes": ["By Löwdin's projections, N's p orbital along the axis of Vzz holds 1.42 electrons, and the two across it 1.43 each on average. These counts move charge from anions to cations, so they compare only between sites with like neighbours, and to about 0.03 electron. In our tests an imbalance of under 0.2 electron followed the gradient poorly.", "At Ti, a coarser mesh of k-points may change the gradient by up to a quarter, or by 0.04 × 10²¹ V/m² where it is small.", "The remaining notes are on the crystal's structure and ground state.", "The crystal lies 110 meV per atom above another structure of this formula, a measured one (COD 1100036) in space group Fm-3m."]}, "run_times": {"this_property": ["r²SCAN single point with electric field gradients (4 atoms, 27,648 k-points): 8 s on 16 vCPUs (AMD EPYC).", "r²SCAN single point with electric field gradients (4 atoms, 10,051 k-points): 10 s on 4 vCPUs (AMD EPYC).", "r²SCAN single point (4 atoms, 5,776 k-points): 9 s on 4 vCPUs (AMD EPYC).", "Together these used 3.4 vCPU-minutes."]}}